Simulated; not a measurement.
{"property": "capture of carriers at a defect's level", "host": "In₀.₅Ga₀.₅As, with In and Ga in alternate (001) planes (the real alloy is mostly random)", "formula": "InGaAs2", "space_group": "P-4m2", "defect": "Pt on a site of Ga", "symbol": "Pt_Ga", "level": "(0/-1)", "series": ["Capture at the levels of Pt_Ga in In₀.₅Ga₀.₅As, with In and Ga in alternate (001) planes (the real alloy is mostly random)", "Capture at the (0/-1) level of Pt_Ga in In₀.₅Ga₀.₅As, with In and Ga in alternate (001) planes (the real alloy is mostly random), alone and with a neighbouring defect", "Capture at the (0/-1) level of defects on a site of Ga in In₀.₅Ga₀.₅As, with In and Ga in alternate (001) planes (the real alloy is mostly random)", "Capture at the (0/-1) level of Pt on a cation's site, in several hosts"], "method": "Every value is calculated by DFT, and not measured, in our plane-wave PAW DFT code. Each is under its method's name: the screened hybrid HSE06; DD-r²SCAN, which is r²SCAN with a share of 1/ε∞ = 0.086 of unscreened exact exchange; the middle-range hybrid HISS; or plain r²SCAN, whose gap is too narrow. The cell has 216 sites, on r²SCAN's lattice, with one mean-value k-point and smooth cutoffs centred on 330 eV (HSE06 and HISS) and 570 eV (DD-r²SCAN and r²SCAN). The defect's runs and the band edges take large frozen cores for As. Each charge's start came from a search of many sites, shapes and spins in r²SCAN and HSE06. HSE06 relaxed those starts. To find two states that a downhill path joins, one charge's structure is then given the other charge and relaxed. Each method relaxed both states at those spins, and followed each along the line through the minima, with closed shells kept unpolarised. Lower electronic states were searched for at both minima's structures, and not at the other points. The points take a looser SCF tolerance than the default, which moved a test's energy by under 0.2 meV. Where the carrier leaves its orbital on the defect, the difference of the two curves is extended as a straight line. Levels have Kumagai and Oba's correction (Phys. Rev. B 89, 195205), and count from that method's own band edges. The ions beyond the cell are added, as a second vibration that a point charge displaces, to the relaxation energies, Huang–Rhys factors, light, barriers and cross-sections. Cross-sections follow Alkauskas, Yan and Van de Walle (Phys. Rev. B 90, 075202), on each method's anharmonic curves. All take HSE06's electron–phonon coupling with the bands within 26 meV of the edge, uncorrected for the cell's charge, and a point charge's Sommerfeld factor at HSE06's harmonic mean mass. That analysis is by our own code. There is no spin–orbit coupling, dispersion term, vibrational entropy or narrowing of the gap by vibrations.", "lab_check": {"result": "This kind missed most of the marks that were set before it was compared with measurements. Only its levels passed. The figures are HSE06's, mostly for Si, Ge and GaN, and no gate oxide or silicon nitride was checked.", "levels": "Passed in HSE06 and DD-r²SCAN, and missed in the other two. 55 of 57 were found, and missed by 0.13 eV on average (10% of the gap), and by up to 0.67. DD-r²SCAN's missed by 0.13, HISS's by 0.18 and r²SCAN's by 0.28. Differences within a host missed by 0.14 eV, which is 90% of their mean size, though those over 0.2 eV had the right sign in 93% of pairs. The only three in oxides (Ga₂O₃ and ZnO) were all about 0.4 eV too shallow (34 to 71% of their depth). HSE06's gaps of GaN and AlN are 8% too narrow, and the other hybrids' 5 to 16% too wide. Oxides' gaps may be further off.", "relaxation_energies": "Missed. 20 were too large by 0.17 eV on average (53% of the measured mean), as an offset and not a factor, and the other hybrids' were larger still. In GaN about 0.07 eV of that comes from how the measured ones are defined. Changes within a host were good to 28%, and those over 0.1 eV had the right sign in 96% of pairs. Ten phonon energies were 37% too low, largely as they leave out the ions beyond the cell.", "light": "Missed. All 16 energies were too low, by 0.45 eV on average (17%; DD-r²SCAN's missed by 12% and HISS's by 11%) and by up to 1.3 in ZnO, though changes over 0.2 eV within a host all had the right sign. Ten widths in GaN were within 11% on average, but their order was unreliable.", "cross_sections": "Missed badly. 30 of 44 got a value. The 16 that release under three times their relaxation energy were off by a median factor of 10, and by up to 10⁵. The other 14 were off by a median factor of about 6,000, and by up to 10¹⁰ or more, nearly all too low, as were all 7 at attractive centres.", "barriers": "Missed. The cross-sections' own had a value for only 11, which missed by 0.02 eV on average, or as much as their size. Of the 16 classical barriers on the curves, 8 were under 0.1 eV, and the rest were 0.12 to 2.3 eV. So a high barrier or a small cross-section here doesn't show that the real capture is slow."}, "known_error": "A random sample, of 69 levels of 25 defects, was repeated in HSE06 in a cell about twice as large, at one k-point. In gaps over 2 eV the levels moved by 0.3% of the gap on average, the relaxation energies by 1.5% of their mean and the barriers by 5% of theirs. In narrower gaps those were 1.3%, 7% and 27%, the last mostly in a few cases. Cross-sections typically moved under twofold, but at worst by over 10⁵ (in Ge). By the later, fuller set of those repeats, about one in nine distances between the minima, and one in seven Huang–Rhys factors, moved by 10% or more. Searching 26 crossings in all coordinates changed their barriers by about 20% of their mean, and lowered 5 by over 0.1 eV. In a small cell, VASP's HSE06 repeated 172 sums of the two relaxation energies to 0.3% of their mean in the wider gaps, and to 0.5% in the narrower. In one more it ended in another electronic state, and was 55% higher. A barrier that rests on an extended curve is rough. Searching 47 defects again, with three times the random moves, found a state that was over 0.1 eV lower at 5 of their 154 stable charges (3%), all in oxides.", "definitions": "Q is the mass-weighted distance along the straight line from the higher charge's minimum (x = 0) to the lower's (x = 1). A charge's relaxation energy is its energy at the other's structure above its own minimum. Its phonon energy is from the cell's curvature along Q about that minimum, and its Huang–Rhys factor counts the phonons in its relaxation. A barrier on the curves is the least classical energy at which the two states meet, with the carrier at its band's edge. Tunnelling or a crossing off the line can make a real activation energy far lower, and a repulsive centre's field adds to it. Marcus's is (released − λ)²/4λ, for the mean relaxation energy λ, where the two are within twofold. A capture is inverted if it releases more than the final charge's relaxation energy. Light's energies are vertical ones, between the level and that band's edge. They're given where they lie in the gap and both charges keep the carrier on the defect, and don't show that it glows. A width is at half height, for a Gaussian. It takes one vibration along the line for all those in the cell, and so is narrower than they would give wherever soft and stiff ones both take part. A cross-section is for direct capture by many phonons alone, into one final structure, and is the coefficient over √(3kT/m), with the density-of-states mass. It leaves out capture through excited or hydrogen-like states, other vibrations, Auger capture and light, so a real one can be far larger. The carrier is taken to be in its band, though many oxides trap holes by themselves. A host's atom between the sites, with an empty site beside it, has sometimes just swung aside by about 1 Å, with its bonds whole. A small v is a vacancy.", "notes_with_values_in_HSE06_unless_they_name_another_method": ["Some of these results are doubtful; see the notes after them."], "band_gap_eV": {"HSE06": 0.63, "DD-r²SCAN": 0.65, "HISS": 0.95, "r²SCAN": 0.3}, "level_above_valence_band_eV": {"HSE06": 0.5, "DD-r²SCAN": 0.55, "HISS": 0.59, "r²SCAN": 0.4}, "distance_between_the_minima_u½Å": {"HSE06": 4.09, "DD-r²SCAN": 3.83, "HISS": 4.08, "r²SCAN": 3.64}, "longest_move_of_an_atom_Å": {"HSE06": 0.19, "DD-r²SCAN": 0.18, "HISS": 0.19, "r²SCAN": 0.17}, "part_of_each_relaxation_energy_from_ions_beyond_the_cell_eV": 0.02, "states": [{"charge": 0, "net_spin_μB": 1, "structure_in_HSE06": "One Pt lies on a 4-fold site of Ga, with 4 As at 2.42 to 2.47 Å.", "relaxation_energy_eV": {"HSE06": 0.17, "DD-r²SCAN": 0.15, "HISS": 0.2, "r²SCAN": 0.13}, "phonon_energy_meV": {"HSE06": 9, "DD-r²SCAN": 9, "HISS": 10, "r²SCAN": 9}, "Huang_Rhys_factor": {"HSE06": 17.0, "DD-r²SCAN": 16.0, "HISS": 19.0, "r²SCAN": 13.0}}, {"charge": -1, "net_spin_μB": 0, "structure_in_HSE06": "One Pt lies on a 4-fold site of Ga, with 4 As at 2.44 to 2.45 Å.", "relaxation_energy_eV": {"HSE06": 0.15, "DD-r²SCAN": 0.14, "HISS": 0.17, "r²SCAN": 0.12}, "phonon_energy_meV": {"HSE06": 8, "DD-r²SCAN": 9, "HISS": 9, "r²SCAN": 8}, "Huang_Rhys_factor": {"HSE06": 16.0, "DD-r²SCAN": 15.0, "HISS": 17.0, "r²SCAN": 13.0}}], "electron_capture": {"reaction": "Pt_Ga(0) + e⁻ → Pt_Ga(-1)", "centre": "neutral", "energy_released_eV": {"HSE06": 0.13, "DD-r²SCAN": 0.1, "HISS": 0.36, "r²SCAN": -0.1}, "barrier_on_the_curves_eV": {"HSE06": 0.0, "DD-r²SCAN": 0.0, "HISS": 0.09, "r²SCAN": 0.1}, "Marcus's_barrier_eV": {"HSE06": 0.0, "DD-r²SCAN": 0.0, "HISS": 0.04, "r²SCAN": 0.1}, "emitted_light_eV": {"HISS": 0.19}, "its_width_at_0_K_eV": {"HISS": 0.1}, "absorbed_light_that_frees_the_carrier_eV": {"HSE06": 0.3, "DD-r²SCAN": 0.26, "HISS": 0.56}, "doubts_on_the_cross_section": "The coupling along the line is very weak, as it is where symmetry forbids it, so other vibrations, or a band just past the edge, may carry the capture.", "direct_multiphonon_cross_section_at_300_K_cm²": {"HSE06": 5.2e-21, "DD-r²SCAN": 3.5e-21, "HISS": 7e-22}, "its_range_among_the_hybrids_in_decades": 0.9, "in_HSE06": {"coupling_eV_per_u½Å": 0.0, "coupling_taken_at": "Pt_Ga(-1)", "Sommerfeld_factor_at_300_K": 1.0, "coefficient_at_300_K_cm³_per_s": 3.1e-13, "cross_section_cm²": {"150 K": 1e-20, "450 K": 3.5e-21}, "its_activation_energy_near_300_K_eV": -0.02}}, "hole_capture": {"reaction": "Pt_Ga(-1) + h⁺ → Pt_Ga(0)", "centre": "attractive", "energy_released_eV": {"HSE06": 0.5, "DD-r²SCAN": 0.55, "HISS": 0.59, "r²SCAN": 0.4}, "barrier_rests_on_an_extended_curve_in": "HSE06, DD-r²SCAN, HISS and r²SCAN", "barrier_on_the_curves_eV": {"HSE06": 0.19, "DD-r²SCAN": 0.29, "HISS": 0.21, "r²SCAN": 0.17}, "Marcus's_barrier_eV": {"HSE06": 0.18, "DD-r²SCAN": 0.27, "HISS": 0.22, "r²SCAN": 0.15}, "emitted_light_eV": {"HSE06": 0.33, "DD-r²SCAN": 0.39, "HISS": 0.39, "r²SCAN": 0.27}, "its_width_at_0_K_eV": {"HSE06": 0.1, "DD-r²SCAN": 0.1, "HISS": 0.11, "r²SCAN": 0.09}, "absorbed_light_that_frees_the_carrier_eV": {"HISS": 0.75}, "doubts_on_the_cross_section": "An attractive centre often captures much faster through its hydrogen-like states.", "direct_multiphonon_cross_section_at_300_K_cm²": {"HSE06": 8.6e-16, "DD-r²SCAN": 3.6e-17, "HISS": 4e-16, "r²SCAN": 1.6e-15}, "its_range_among_the_hybrids_in_decades": 1.4, "in_HSE06": {"coupling_eV_per_u½Å": 0.015, "coupling_taken_at": "Pt_Ga(0)", "Sommerfeld_factor_at_300_K": 3.6, "coefficient_at_300_K_cm³_per_s": 1.5e-08, "cross_section_cm²": {"150 K": 2.9e-17, "450 K": 3.7e-15}, "its_activation_energy_near_300_K_eV": 0.11}}, "agreement_between_methods": {"the_level_lies": {"in the gap's upper half": "HSE06, DD-r²SCAN and HISS", "outside the gap": "r²SCAN"}, "the_lower_barrier_on_the_curves_is": {"the electron's": "HSE06, DD-r²SCAN, HISS and r²SCAN"}, "the_electron's_capture_is": {"not inverted": "HSE06, DD-r²SCAN and r²SCAN", "inverted": "HISS"}, "the_hole's_capture_is": {"inverted": "HSE06, DD-r²SCAN, HISS and r²SCAN"}, "range_of_λ_among_the_hybrids_as_percent_of_its_mean": 21}, "atoms_in_HSE06": {"orbital_that_takes_the_carrier": "By Löwdin's projections at x = 0.5 and one k-point, which can make like atoms differ, it has 22% on Pt1 (mostly d), 14% on As4 (mostly p) and 14% on As3 (mostly p), and 11% on the half of the atoms that is furthest from the defect.", "bonds_and_near_distances_that_change_most_Å_from_0_to_-1": ["As3–Ga2 2.482 → 2.429", "Ga1–As4 2.482 → 2.428", "As2–Pt1 2.428 → 2.455", "As4–Pt1 2.468 → 2.443", "As3–Pt1 2.468 → 2.443", "As5–Ga3 2.487 → 2.465"], "columns": "atom | place at x = 0, in Å from the defect's middle | move to x = 1, in Å | moments at x = 0 and 1, in μB | Bader charges likewise", "nearest_atoms": ["Pt1 | 0.00 0.00 0.00 | 0.00 0.00 -0.19 | 0.30 0.00 | -0.36 -0.40", "As1 | 0.00 -2.20 1.01 | 0.00 0.05 -0.03 | 0.04 0.00 | -0.53 -0.52", "As2 | 0.00 2.19 1.04 | 0.00 -0.06 -0.03 | 0.04 0.00 | -0.57 -0.56", "As3 | -2.04 -0.01 -1.39 | -0.12 0.00 0.05 | 0.11 0.00 | -0.49 -0.55", "As4 | 2.04 -0.01 -1.39 | 0.12 0.00 0.05 | 0.11 0.00 | -0.49 -0.55", "Ga1 | 4.19 0.00 -0.15 | 0.09 0.00 -0.02 | 0.03 0.00 | 0.80 0.81", "Ga2 | -4.19 0.00 -0.15 | -0.09 0.00 -0.02 | 0.03 0.00 | 0.80 0.81", "As5 | -6.24 0.00 -1.55 | -0.07 0.00 -0.01 | 0.03 0.00 | -0.82 -0.84", "Ga3 | -8.31 0.00 -0.17 | -0.04 0.00 0.00 | 0.01 0.00 | 0.82 0.82"]}, "curves_in_HSE06": {"columns": "x | Q in u½Å | the cell's energy in eV above its own minimum, of Pt_Ga(0) | of Pt_Ga(-1). Brackets mark a point that the curve leaves out, as one charge's electrons are changing their state there or before it, and a dash one that wasn't obtained.", "points": ["-3.86 | -15.81 | 2.574 | 3.079", "-2.84 | -11.62 | 1.397 | 1.879", "-1.89 | -7.74 | 0.610 | 1.051", "-0.95 | -3.90 | 0.150 | 0.483", "0.00 | 0.00 | 0.000 | 0.132", "0.25 | 1.02 | 0.010 | 0.075", "0.50 | 2.05 | 0.039 | 0.034", "0.75 | 3.07 | 0.086 | 0.009", "1.00 | 4.09 | 0.149 | 0.000", "2.00 | 8.19 | (0.381) | 0.160", "2.90 | 11.87 | – | 0.633", "3.75 | 15.33 | – | 1.417", "4.63 | 18.94 | – | 2.597"]}, "host_crystal": {"primitive_cell_Å": ["4.1530 0.0000 0.0000", "0.0000 4.1530 0.0000", "0.0000 0.0000 5.9224"], "supercell_matrix": [[3, -3, 0], [3, 3, 0], [0, 0, 3]], "nearest_image_Å": 17.6, "means_over_directions_in_HSE06": {"optical_permittivity": 11.64, "static_permittivity": 14.2, "mean_longitudinal_optical_phonon_meV": 32}, "masses_of_one_band_and_valley_in_HSE06": {"electron": {"density_of_states": 0.037, "harmonic_mean": 0.037}, "hole": {"density_of_states": 0.45, "harmonic_mean": 0.088}}}, "notes_on_the_results": {"notes_with_values_in_HSE06_unless_they_name_another_method": ["In r²SCAN the level lies outside the gap, so one of the two charges would give up its carrier to a band.", "In this host bonds that should be equal can come out slightly unequal. "]}, "run_times": ["HSE06 relaxation and search for lower electronic states in our DFT code, 3 runs (216 atoms): 38 to 40 s each on one H200.", "HSE06 in our DFT code: both charges' relaxations, the points of both curves, and the searches for lower electronic states (216 atoms): 389 s on one H200.", "HSE06 relaxation of the perfect supercell, and band edges in the primitive cell, in our DFT code (216 atoms): 15 s on one H200.", "HSE06 electron–phonon couplings with the band edges in our DFT code (216 atoms): 229 s on one H200.", "DD-r²SCAN in our DFT code: both charges' relaxations, the points of both curves, and the searches for lower electronic states (216 atoms): 902 s on one H200.", "DD-r²SCAN relaxation of the perfect supercell, and band edges in the primitive cell, in our DFT code (216 atoms): 26 s on one H200.", "HISS in our DFT code: both charges' relaxations, the points of both curves, and the searches for lower electronic states (216 atoms): 415 s on one H200.", "HISS relaxation of the perfect supercell, and band edges in the primitive cell, in our DFT code (216 atoms): 28 s on one H200.", "r²SCAN in our DFT code: both charges' relaxations, the points of both curves, and the searches for lower electronic states (216 atoms): 3,190 s on 32 vCPUs (AMD EPYC).", "r²SCAN relaxation of the perfect supercell, and band edges in the primitive cell, in our DFT code (216 atoms): 72 s on 32 vCPUs (AMD EPYC)."]}